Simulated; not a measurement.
{"formula": "ZrPd8Al2", "space_group": "Immm", "property": "optical response and colour of a metal", "method": {"name": "r²SCAN", "program": "dft", "known_error": "In our tests on 21 metals, its reflectance near 633 nm missed the measured one by 4 percentage points in the median, but by 19 to 28 in copper, TiN and AuAl₂, and in an earlier test by 38 in VN."}, "notes": ["The spectrum is that of independent particles, without local fields or spin–orbit coupling. The free electrons' damping isn't calculated, but taken as 0.1 eV. The transitions between bands are smeared by 0.1 eV, and their lifetimes, which would smooth peaks and dips, are left out.", "A reflectance is a flat surface's at normal incidence, and the colour is that of its mirror reflection in daylight. They and ε are means over polarisations. The film is free-standing and has that mean ε, and the sunlight is AM1.5G. The sphere is far smaller than the wavelength, and a value for a range is a mean over photon energy. The dip is the lowest clear local minimum from 390 to 750 nm, and its place is only rough.", "The lowest plasmon is taken as the first energy at which ε₁ rises through zero with an ε₂ under 2, or under 5 if that zero is sharp."], "structure": {"cell": {"a": 4.017, "b": 6.898, "c": 12.298}, "sites": [["Zr", "2a", 0, 0, 0], ["Pd", "4h", 0, 0.1987, 0.5], ["Pd", "4j", 0.5, 0, 0.1492], ["Pd", "8l", 0, 0.2809, 0.1652], ["Al", "4i", 0, 0, 0.3132]], "relaxed_in": "r²SCAN", "starting_structure": "a calculated one from the Alexandria database"}, "values": {"unscreened_plasma_energy_of_free_electrons_eV": 4.21, "least_unscreened_plasma_energy_over_polarisations_eV": 3.67, "polarisation_of_plasmon_and_onset": "along b", "lowest_plasmon_eV": null, "interband_onset_eV": null, "reflectance_percent": {"450 nm": 57, "550 nm": 51, "633 nm": 56, "650 nm": 56}, "permittivity_at_633_nm": {"ε1": 0.39, "ε2": 24}, "dip_in_reflectance": {"wavelength_nm": 540, "reflectance_percent": 51}, "interband_ε2": {"0.5 eV": 57, "0.75 eV": 40, "1 eV": 28, "1.25 eV": 24, "1.5 eV": 25, "2 eV": 23, "3 eV": 17, "5 eV": 6.6}, "colour_CIELAB": {"L*": 78, "a*": 3, "b*": -3, "C*": 5}, "sunlight_absorbed_by_an_opaque_piece_percent": 41, "daylight_through_a_10_nm_film_percent": 22, "width_of_hyperbolic_range_eV": 0.0, "absorption_of_a_small_sphere_in_water_um2_per_um3": {"400 to 700 nm": 13, "700 to 1350 nm": 5.3}, "mean_interband_ε2_from_800_to_2500_nm": 33}, "ground_state": {"method": "r²SCAN", "program": "dft", "energy_above_hull_meV_per_atom": 55, "magnetic_order": "none"}, "notes_on_the_results": {"notes": ["The free electrons' plasma energy is 4.21 eV (4.1 along a, 4.8 along b and 3.7 along c). The plasmon is given for light polarised along b, where the crystal conducts best. That polarisation's ε₁ first rises through zero at 1.38 eV, but with an ε₂ of 16 that is too damped to count as a plasmon. That polarisation has no plasmon up to 24 eV.", "For light polarised along b, the ε₂ of the transitions between bands is already over 1 at 0.3 eV, the lowest energy that is looked at, so no onset is given.", "At 633 nm, by axis, ε is 0.73 + 24i along a, 2.3 + 26i along b and −1.9 + 22i along c.", "The absorption of a small sphere of it in water has no strong, clear peak between 0.5 and 5 eV, but rises to 79 μm² per μm³ by 5 eV. The sphere's plasmon needs ε₁ near −3.5 and a small ε₂.", "From 1.53 eV to 2.20 eV, ε₁ is negative for one polarisation and positive for another, and that is the widest of several such stretches. But to count as hyperbolic it has to be larger in size than ε₂ in both, and no such range is 0.05 eV wide. Within that stretch it comes nearest at 1.76 eV, where ε is 7.1 + 25i along a, 4.3 + 21i along b and −4.1 + 26i along c."]}, "run_times": {"this_property": ["r²SCAN single point with independent-particle optics (11 atoms, 432 k-points, 180 bands, k·p interpolation between the k-points): 5.0 min on 4 vCPUs (Intel Xeon)."]}}